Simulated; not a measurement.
{"property": "capture of carriers at a defect's level", "host": "orthorhombic Si₂N₂O", "formula": "Si2N2O", "space_group": "Cmc2_1", "defect": "O on a site of N", "symbol": "O_N", "level": "(-1/-2)", "method": "Every value is calculated by DFT, and not measured, in our plane-wave PAW DFT code. Each is under its method's name: the screened hybrid HSE06; DD-r²SCAN, which is r²SCAN with a share of 1/ε∞ = 0.311 of unscreened exact exchange; the middle-range hybrid HISS; or plain r²SCAN, whose gap is too narrow. The cell has 160 sites, on r²SCAN's lattice, with one mean-value k-point and smooth cutoffs centred on 510 eV (HSE06 and HISS) and 540 eV (DD-r²SCAN and r²SCAN). Each charge's start came from a search of many sites, shapes and spins in r²SCAN and HSE06, on an earlier build. HSE06 relaxed those starts. To find two states that a downhill path joins, one charge's structure is then given the other charge and relaxed. Each method relaxed both states at those spins, and followed each along the line through the minima, with closed shells kept unpolarised. Lower electronic states were searched for at both minima's structures, and not at the other points. The points take a looser SCF tolerance than the default, which moved a test's energy by under 0.2 meV. Where the carrier leaves its orbital on the defect, the difference of the two curves is extended as a straight line. Levels have Kumagai and Oba's correction (Phys. Rev. B 89, 195205), and count from that method's own band edges. The ions beyond the cell are added, as a second vibration that a point charge displaces, to the relaxation energies, Huang–Rhys factors, light, barriers and cross-sections. Cross-sections follow Alkauskas, Yan and Van de Walle (Phys. Rev. B 90, 075202), on each method's anharmonic curves. All take HSE06's electron–phonon coupling with the bands within 26 meV of the edge, uncorrected for the cell's charge, and a point charge's Sommerfeld factor at HSE06's harmonic mean mass. That analysis is by our own code. There is no spin–orbit coupling, dispersion term, vibrational entropy or narrowing of the gap by vibrations.", "lab_check": {"result": "This kind missed most of the marks that were set before it was compared with measurements. Only its levels passed. The figures are HSE06's, mostly for Si, Ge and GaN, and no gate oxide or silicon nitride was checked.", "levels": "Passed in HSE06 and DD-r²SCAN, and missed in the other two. 55 of 57 were found, and missed by 0.13 eV on average (10% of the gap), and by up to 0.67. DD-r²SCAN's missed by 0.13, HISS's by 0.18 and r²SCAN's by 0.28. Differences within a host missed by 0.14 eV, which is 90% of their mean size, though those over 0.2 eV had the right sign in 93% of pairs. The only three in oxides (Ga₂O₃ and ZnO) were all about 0.4 eV too shallow (34 to 71% of their depth). HSE06's gaps of GaN and AlN are 8% too narrow, and the other hybrids' 5 to 16% too wide. Oxides' gaps may be further off.", "relaxation_energies": "Missed. 20 were too large by 0.17 eV on average (53% of the measured mean), as an offset and not a factor, and the other hybrids' were larger still. In GaN about 0.07 eV of that comes from how the measured ones are defined. Changes within a host were good to 28%, and those over 0.1 eV had the right sign in 96% of pairs. Ten phonon energies were 37% too low, largely as they leave out the ions beyond the cell.", "light": "Missed. All 16 energies were too low, by 0.45 eV on average (17%; DD-r²SCAN's missed by 12% and HISS's by 11%) and by up to 1.3 in ZnO, though changes over 0.2 eV within a host all had the right sign. Ten widths in GaN were within 11% on average, but their order was unreliable.", "cross_sections": "Missed badly. 30 of 44 got a value. The 16 that release under three times their relaxation energy were off by a median factor of 10, and by up to 10⁵. The other 14 were off by a median factor of about 6,000, and by up to 10¹⁰ or more, nearly all too low, as were all 7 at attractive centres.", "barriers": "Missed. The cross-sections' own had a value for only 11, which missed by 0.02 eV on average, or as much as their size. Of the 16 classical barriers on the curves, 8 were under 0.1 eV, and the rest were 0.12 to 2.3 eV. So a high barrier or a small cross-section here doesn't show that the real capture is slow."}, "known_error": "A random sample, of 69 levels of 25 defects, was repeated in HSE06 in a cell about twice as large, at one k-point. In gaps over 2 eV the levels moved by 0.3% of the gap on average, the relaxation energies by 1.5% of their mean and the barriers by 5% of theirs. In narrower gaps those were 1.3%, 7% and 27%, the last mostly in a few cases. Cross-sections typically moved under twofold, but at worst by over 10⁵ (in Ge). By the later, fuller set of those repeats, about one in nine distances between the minima, and one in seven Huang–Rhys factors, moved by 10% or more. Searching 26 crossings in all coordinates changed their barriers by about 20% of their mean, and lowered 5 by over 0.1 eV. In a small cell, VASP's HSE06 repeated 172 sums of the two relaxation energies to 0.3% of their mean in the wider gaps, and to 0.5% in the narrower. In one more it ended in another electronic state, and was 55% higher. A barrier that rests on an extended curve is rough. Searching 61 defects again, with three times the random moves, found a lower state at 7 of their 183 stable charges (4%).", "definitions": "Q is the mass-weighted distance along the straight line from the higher charge's minimum (x = 0) to the lower's (x = 1). A charge's relaxation energy is its energy at the other's structure above its own minimum. Its phonon energy is from the cell's curvature along Q about that minimum, and its Huang–Rhys factor counts the phonons in its relaxation. A barrier on the curves is the least classical energy at which the two states meet, with the carrier at its band's edge. Tunnelling or a crossing off the line can make a real activation energy far lower, and a repulsive centre's field adds to it. Marcus's is (released − λ)²/4λ, for the mean relaxation energy λ, where the two are within twofold. A capture is inverted if it releases more than the final charge's relaxation energy. Light's energies are vertical ones, between the level and that band's edge. They're given where they lie in the gap and both charges keep the carrier on the defect, and don't show that it glows. A width is at half height, for a Gaussian. It takes one vibration along the line for all those in the cell, and so is narrower than they would give wherever soft and stiff ones both take part. A cross-section is for direct capture by many phonons alone, into one final structure, and is the coefficient over √(3kT/m), with the density-of-states mass. It leaves out capture through excited or hydrogen-like states, other vibrations, Auger capture and light, so a real one can be far larger. The carrier is taken to be in its band, though many oxides trap holes by themselves. A host's atom between the sites, with an empty site beside it, has sometimes just swung aside by about 1 Å, with its bonds whole. A small v is a vacancy.", "notes_with_values_in_HSE06_unless_they_name_another_method": ["Some of these results are doubtful; see the notes after them."], "band_gap_eV": {"HSE06": 6.6, "DD-r²SCAN": 8.05, "HISS": 7.43, "r²SCAN": 5.63}, "level_above_valence_band_eV": {"HSE06": 6.65, "DD-r²SCAN": 7.65, "HISS": 7.38, "r²SCAN": 5.93}, "distance_between_the_minima_u½Å": {"HSE06": 3.88, "DD-r²SCAN": 3.64, "HISS": 3.65, "r²SCAN": 3.75}, "longest_move_of_an_atom_Å": {"HSE06": 0.44, "DD-r²SCAN": 0.41, "HISS": 0.41, "r²SCAN": 0.43}, "part_of_each_relaxation_energy_from_ions_beyond_the_cell_eV": 0.24, "states": [{"charge": -1, "net_spin_μB": 0, "structure_in_HSE06": "One O lies between the sites, with 2 Si at 1.58 to 1.70 Å. A 3-fold site of N is empty, 1.24 Å from the O.", "relaxation_energy_eV": {"HSE06": 1.89, "DD-r²SCAN": 1.91, "HISS": 1.93, "r²SCAN": 1.83}, "phonon_energy_meV": {"HSE06": 33, "DD-r²SCAN": 35, "HISS": 35, "r²SCAN": 34}, "Huang_Rhys_factor": {"HSE06": 51.0, "DD-r²SCAN": 49.0, "HISS": 50.0, "r²SCAN": 49.0}}, {"charge": -2, "net_spin_μB": 1, "structure_in_HSE06": "One O lies between the sites, with 2 Si at 1.63 to 1.70 Å. A 3-fold site of N is empty, 1.57 Å from the O.", "relaxation_is_a_rough_one_from_an_extended_curve_in": "HSE06, HISS and r²SCAN", "relaxation_energy_eV": {"HSE06": 1.31, "DD-r²SCAN": 1.25, "HISS": 1.35, "r²SCAN": 1.19}, "phonon_energy_meV": {"HSE06": 29, "DD-r²SCAN": 31, "HISS": 31, "r²SCAN": 29}, "Huang_Rhys_factor": {"HSE06": 38.0, "DD-r²SCAN": 35.0, "HISS": 38.0, "r²SCAN": 34.0}}], "electron_capture": {"reaction": "O_N(-1) + e⁻ → O_N(-2)", "centre": "repulsive", "energy_released_eV": {"HSE06": -0.05, "DD-r²SCAN": 0.4, "HISS": 0.05, "r²SCAN": -0.3}, "Marcus's_barrier_eV": {"HSE06": 0.43, "DD-r²SCAN": 0.22, "HISS": 0.39, "r²SCAN": 0.54}, "absorbed_light_that_frees_the_carrier_eV": {"HSE06": 1.84, "DD-r²SCAN": 2.31, "HISS": 1.97, "r²SCAN": 1.53}, "doubts_on_the_cross_section": "The coupling along the line is very weak, as it is where symmetry forbids it, so other vibrations, or a band just past the edge, may carry the capture.", "direct_multiphonon_cross_section_at_300_K_cm²": {"HSE06": "under 1e-24", "DD-r²SCAN": 3.5e-23, "HISS": "under 1e-24", "r²SCAN": "under 1e-24"}, "in_HSE06": {"coupling_eV_per_u½Å": 0.004, "coupling_taken_at": "O_N(-2)", "Sommerfeld_factor_at_300_K": 0.00042}}, "hole_capture": {"reaction": "O_N(-2) + h⁺ → O_N(-1)", "centre": "attractive", "energy_released_eV": {"HSE06": 6.65, "DD-r²SCAN": 7.65, "HISS": 7.38, "r²SCAN": 5.93}, "barrier_rests_on_an_extended_curve_in": "HSE06 and r²SCAN", "barrier_on_the_curves_eV": {"HSE06": "over 2.5", "DD-r²SCAN": "over 2.5", "HISS": "over 2.5", "r²SCAN": "over 2.5"}, "Marcus's_barrier_eV": {"HSE06": "over 2.5", "DD-r²SCAN": "over 2.5", "HISS": "over 2.5", "r²SCAN": "over 2.5"}, "emitted_light_eV": {"HSE06": 4.76, "DD-r²SCAN": 5.74, "HISS": 5.46, "r²SCAN": 4.1}, "its_width_at_0_K_eV": {"HSE06": 0.64, "DD-r²SCAN": 0.67, "HISS": 0.68, "r²SCAN": 0.64}, "doubts_on_the_cross_section": "In HSE06 the capture releases over three times its relaxation energy, where one vibration gives far too little, and other routes usually take over. The coupling along the line is very weak, as it is where symmetry forbids it, so other vibrations, or a band just past the edge, may carry the capture. An attractive centre often captures much faster through its hydrogen-like states.", "direct_multiphonon_cross_section_at_300_K_cm²": {"HSE06": "under 1e-24", "DD-r²SCAN": "under 1e-24", "HISS": "under 1e-24", "r²SCAN": "under 1e-24"}, "in_HSE06": {"coupling_eV_per_u½Å": 0.0026, "coupling_taken_at": "O_N(-2)", "Sommerfeld_factor_at_300_K": 82.0}}, "agreement_between_methods": {"the_level_lies": {"outside the gap": "HSE06 and r²SCAN", "in the gap's upper half": "DD-r²SCAN and HISS"}, "the_lower_barrier_on_the_curves_is": {"the electron's": "HSE06, DD-r²SCAN, HISS and r²SCAN"}, "the_electron's_capture_is": {"not inverted": "HSE06, DD-r²SCAN, HISS and r²SCAN"}, "the_hole's_capture_is": {"inverted": "HSE06, DD-r²SCAN, HISS and r²SCAN"}, "range_of_λ_among_the_hybrids_as_percent_of_its_mean": 4}, "atoms_in_HSE06": {"orbital_that_takes_the_carrier": "By Löwdin's projections at x = 0.5 and one k-point, which can make like atoms differ, it has 30% on Si3 (mostly p), 21% on Si1 (mostly p), 11% on Si2 (mostly p) and 5% on N2 (mostly s), and 3% on the half of the atoms that is furthest from the defect.", "bonds_and_near_distances_that_change_most_Å_from_-1_to_-2": ["Si2–Si3 3.52 → 2.95", "Si3–N5 1.751 → 1.845", "Si2–O2 1.624 → 1.678", "Si3–N2 1.804 → 1.853", "Si2–N3 1.737 → 1.783", "Si2–O1 1.582 → 1.629", "Si2–N1 1.723 → 1.767"], "columns": "atom | place at x = 0, in Å from the defect's middle | move to x = 1, in Å | moments at x = 0 and 1, in μB | Bader charges likewise", "nearest_atoms": ["O1 | 0.53 0.32 0.05 | 0.21 0.16 0.35 | 0.00 0.05 | -1.71 -1.71", "Si1 | -0.20 -0.52 1.33 | 0.07 0.01 0.14 | 0.00 0.19 | 2.87 2.61", "Si2 | 0.15 1.55 -0.88 | -0.11 -0.27 0.03 | 0.00 0.18 | 3.26 3.00", "Si3 | -1.45 -1.57 -0.57 | 0.12 0.25 -0.05 | 0.00 0.21 | 2.08 1.87", "O2 | 1.65 2.17 -1.01 | -0.12 -0.18 -0.16 | 0.00 0.00 | -1.68 -1.67", "N1 | -1.01 2.52 -0.06 | -0.03 -0.09 0.00 | 0.00 0.01 | -2.40 -2.39", "N2 | -1.03 -1.69 -2.32 | -0.03 0.00 -0.09 | 0.00 0.04 | -2.37 -2.38", "N3 | -0.49 1.11 -2.42 | 0.00 -0.01 -0.11 | 0.00 0.07 | -2.39 -2.42", "N4 | -1.09 -1.76 2.37 | 0.00 0.01 0.07 | 0.00 0.05 | -2.36 -2.38", "N5 | -1.20 -3.21 -0.03 | 0.10 0.16 -0.01 | 0.00 0.01 | -2.40 -2.38"]}, "curves_in_HSE06": {"columns": "x | Q in u½Å | the cell's energy in eV above its own minimum, of O_N(-1) | of O_N(-2). Brackets mark a point that the curve leaves out, as one charge's electrons are changing their state there or before it, and a dash one that wasn't obtained.", "points": ["-1.05 | -4.05 | 2.602 | (3.474)", "-0.78 | -3.03 | 1.410 | (2.329)", "-0.53 | -2.04 | 0.616 | (1.561)", "-0.28 | -1.07 | 0.161 | (1.115)", "0.00 | 0.00 | 0.000 | (0.926)", "0.25 | 0.97 | 0.119 | 0.621", "0.50 | 1.94 | 0.452 | 0.313", "0.75 | 2.91 | 0.968 | 0.088", "1.00 | 3.88 | 1.647 | 0.000", "1.32 | 5.13 | 2.753 | 0.178", "1.59 | 6.16 | 3.852 | 0.619", "1.87 | 7.23 | 5.245 | 1.422", "2.14 | 8.31 | (6.938) | 2.634"]}, "host_crystal": {"primitive_cell_Å": ["0.0000 0.0000 4.8559", "4.4423 2.7505 0.0000", "-4.4423 2.7505 0.0000"], "supercell_matrix": [[-2, 2, 1], [-2, -2, -1], [0, -2, 1]], "nearest_image_Å": 13.5, "means_over_directions_in_r²SCAN": {"optical_permittivity": 3.21, "static_permittivity": 5.98, "mean_longitudinal_optical_phonon_meV": 130}, "masses_of_one_band_and_valley_in_HSE06": {"electron": {"density_of_states": 0.46, "harmonic_mean": 0.46}, "hole": {"density_of_states": 2.3, "harmonic_mean": 2.3}}}, "notes_on_the_results": {"notes_with_values_in_HSE06_unless_they_name_another_method": ["This O_N(-2) lies 0.29 eV above the lowest that was found at that charge, and so is metastable. The level between the two charges' lowest states is at 6.36 eV from the valence band's edge.", "O_N(-2) is never the lowest charge (a negative U), by at least 0.20 eV: -1 and -3 are equal at 6.16 eV from the valence band's edge.", "In HSE06 and r²SCAN the level lies outside the gap, so one of the two charges would give up its carrier to a band.", "In DD-r²SCAN the carrier changes its orbital on the defect between the minima. The curves keep to one orbital, so barriers beyond that change are less sure."]}, "run_times": ["HSE06 relaxation and search for lower electronic states in our DFT code, 4 runs (160 atoms): 17 to 34 s each on one H100.", "HSE06 in our DFT code: both charges' relaxations, the points of both curves, and the searches for lower electronic states (160 atoms): 142 s on one H100.", "HSE06 relaxation of the perfect supercell, and band edges in the primitive cell, in our DFT code (160 atoms): 15 s on one H200.", "HSE06 electron–phonon couplings with the band edges in our DFT code (160 atoms): 78 s on one H100.", "DD-r²SCAN in our DFT code: both charges' relaxations, the points of both curves, and the searches for lower electronic states (160 atoms): 213 s on one H100.", "DD-r²SCAN relaxation of the perfect supercell, and band edges in the primitive cell, in our DFT code (160 atoms): 26 s on one H200.", "HISS in our DFT code: both charges' relaxations, the points of both curves, and the searches for lower electronic states (160 atoms): 177 s on one H100.", "HISS relaxation of the perfect supercell, and band edges in the primitive cell, in our DFT code (160 atoms): 36 s on one H200.", "r²SCAN in our DFT code: both charges' relaxations, the points of both curves, and the searches for lower electronic states (160 atoms): 500 s on 32 vCPUs (AMD EPYC).", "r²SCAN relaxation of the perfect supercell, and band edges in the primitive cell, in our DFT code (160 atoms): 18 s on 32 vCPUs (AMD EPYC)."]}